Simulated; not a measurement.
{"formula": "Ti5CrSb2", "space_group": "I4/mcm", "property": "altermagnetism and spin splitting", "method": {"name": "r²SCAN", "program": "dft", "known_error": "Its classing of a given order agreed with a second analysis for all 137 antiferromagnets in our tests, so it is as sure as the calculated order and structure."}, "notes": ["The values leave out spin–orbit coupling.", "The remaining notes are on the crystal's structure and ground state.", "r²SCAN puts the magnetic metals Cr, Fe and Co too low in energy beside many of their compounds, so one that has been made can seem unstable, most of all where that element is among its competing phases.", "r²SCAN can give a metal moments that are too large, or that the real one lacks, and can choose the wrong order."], "caution": "The crystal's structure or ground state is in some doubt; see the notes after the results.", "values": {"is_altermagnet": false, "largest_spin_moment_within_a_sphere_μB": 2.09}, "structure": {"cell": {"a": 10.478, "c": 5.167}, "sites": [["Ti", "4b", 0, 0.5, 0.25], ["Ti", "16k", 0.0733, 0.208, 0], ["Cr", "4a", 0, 0, 0.25], ["Sb", "8h", 0.1627, 0.6627, 0]], "relaxed_in": "r²SCAN", "starting_structure": "a calculated one, made by putting other elements into a structure from the Materials Project or the Crystallography Open Database and relaxing it with the learned potential PET-OMat"}, "ground_state": {"method": "r²SCAN", "program": "dft", "energy_above_hull_meV_per_atom": 44, "magnetic_order": "antiferromagnetic"}, "notes_on_the_results": {"notes": ["In the calculated order, spins are opposed in all of the Cr–Cr pairs at 2.58 Å. The real crystal's pattern can be another.", "It isn't an altermagnet, since an inversion takes one spin's atoms to the other's, which makes the two spins' bands the same at every k-point. None of the orders that were searched is one.", "The remaining notes are on the crystal's structure and ground state.", "Against the structure on which the magnetic orders were first compared, the lowest one's relaxation strains the crystal by up to 1.5% and shifts atoms by up to 0.06 Å."]}}